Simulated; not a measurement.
{"formula": "ZnGeP2", "space_group": "I-42d", "property": "point defect", "of": {"defect": "Sb on Ge's site"}, "method": {"name": "HSE06 supercell at one k-point, with the atoms held where r²SCAN left them after a search in PBEsol, and corrected for its size", "program": "VASP 6.6.1, with our DFT code for the band gap and the permittivities, and pydefect 0.10.1 for the correction", "known_error": "Twenty donors' levels were 0.13 eV from measured ones on average, but the eight deeper than 0.1 eV were 0.3 off and the worst 1.2."}, "notes": ["Charges from +1 to −1 were calculated, in a supercell of 48 atoms whose images lie 10.1 Å apart. There, at one mean-value k-point, away from Γ, VASP relaxed nine defect structures with PBEsol, and then, with r²SCAN, the best at each charge that the defect held. A relaxation stops, often at its first step in the second functional, once it is predicted to gain under 4 meV more in the first or 8 meV in the second, and that gain is counted. One that runs out of steps may have up to 50 meV left. The size correction (after Kumagai and Oba) uses a static permittivity of 12.1 to 12.4 by axis.", "Only the nearest neighbours are listed, so longer bonds may be left out.", "The remaining notes are on the crystal's structure and ground state.", "The gap in r²SCAN is typically 20 to 30% too narrow, by our tests."], "caution": "Some of these results are doubtful; see the notes after them.", "values": {"host_band_gap_eV": 1.89, "stable_charges": [1, 0, -1], "transition_levels": [{"charges": "+1/0", "above_valence_band_eV": 1.6, "below_conduction_band_eV": 0.29}, {"charges": "0/-1", "above_valence_band_eV": 1.78, "below_conduction_band_eV": 0.11}]}, "structure": {"cell": {"a": 5.447, "c": 10.73}, "sites": [["Zn", "4a", 0, 0, 0], ["Ge", "4b", 0, 0, 0.5], ["P", "8d", 0.2542, 0.25, 0.125]], "relaxed_in": "r²SCAN", "starting_structure": "a measured one from the Crystallography Open Database"}, "ground_state": {"method": "r²SCAN", "program": "our DFT code", "energy_above_hull_meV_per_atom": 0, "magnetic_order": "none"}, "notes_on_the_results": {"notes": ["VASP then ran HSE06 on three of the defect's structures and on the perfect cell, with the atoms held. Those are the states that were stable in r²SCAN or might become so, and the hybrid hasn't tested any other charge. The valence-band top is the perfect cell's highest level, moved by r²SCAN's step from its k-point to the true top, and the gap of 1.9 eV is HSE06's by our DFT code.", "As the Fermi level rises through the gap, the defect's charge goes from +1 to 0, then −1. (+1/0) lies 1.60 eV above the valence-band top and 0.29 eV below the conduction-band bottom. (0/−1) lies 1.78 eV above the valence-band top and 0.11 eV below the conduction-band bottom.", "Counting from the valence-band top, the study from r²SCAN's energies, in the same gap, has (+1/0) at 1.43 eV; (0/−1) at 1.71 eV.", "At a charge of +1, it has 4 P at 2.48 Å, where Ge had 4 P at 2.33 Å. At a charge of 0, with one unpaired electron and 67% of the atoms' spin on two P and one Sb, it has 4 P at 2.53 to 2.60 Å, where Ge had 4 P at 2.33 Å. At a charge of −1, it has 4 P at 2.55 to 2.65 Å, where Ge had 4 P at 2.33 Å, and lies 0.4 Å off the site.", "The charge 0 is stable by only 0.09 eV, which is within this method's error, so it may not be stable at all. The level (0/−1) lies so near the conduction-band bottom that the charge −1 may not be stable.", "The remaining notes are on the crystal's structure and ground state.", "Learned potentials relaxed some other structures of this formula and put them higher, and DFT didn't calculate them, so one may still be lower."]}, "run_times": {"this_property": ["Our DFT code, r²SCAN single point (8 atoms, 75 k-points): 3 s on 4 vCPUs (AMD EPYC).", "Our DFT code, HSE06 single point with band energies (8 atoms, 5×5×5 k-mesh, bands at 3 k-points): 34 s on 16 vCPUs (AMD EPYC).", "Our DFT code, r²SCAN single point with band energies (8 atoms, 147 k-points, bands at 4 k-points): 4 s on 4 vCPUs (AMD EPYC).", "Our DFT code, r²SCAN DFPT Γ-point phonons, permittivity and Born charges with their ground state (8 atoms, 5×5×5 k-mesh, 6×6×6 k-mesh for the field's response in a reduced basis): 2.2 min on 16 vCPUs (Intel Xeon).", "pydefect, finite-size charge corrections, 13 runs: 2 s each on 4 vCPUs (Intel Xeon), summing to 26 s.", "Its runs, timed or not, include those on the perfect crystal, and the semilocal search for the defect's structures."]}}